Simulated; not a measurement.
{"material": "amorphous SiO₂/largely crystalline HfO₂ with an oxide layer of 75% Ti and 25% Lu", "family": "dipole layers between amorphous silica and largely crystalline hafnia", "design": {"dopant": "Ti", "codopant": "Lu", "share": 25}, "added_cations_1e14_per_cm2": {"Lu": 1.81, "Ti": 5.44}, "method": "Learned potentials made this structure. NEP89 quenched the two films, and PET-MAD relaxed them, and then, with every mass set to 25 u, melted the middle of the stack at 5000 K, held it at 3200 K for 4.5 ps, cooled it to 1400 K in 9 ps and then to 100 K, and relaxed it. r²SCAN at 500 eV (PAW, Γ point, dipole correction) then relaxed it for up to 12 steps, towards 0.12 eV/Å. Atoms tagged 0 stayed where the potentials put them, and those tagged 2 moved as one body. The undoped stacks' and crystalline oxides' values were calculated beforehand in the DFT code, with the same PAW files. A threshold shift is the vacuum step of a blank, which is the same stack with a layer of HfO₂, less this stack's.", "check_against_measurements": "This method missed its check: for six elements, differences between mean shifts were 0.32 V off, where 0.25 was allowed and predicting no change gives 0.44. That supports a large change's direction, and not its size. The other quantities are unchecked. No measured shift was compared for Lu. Measured with Ti alone, in other stacks: about +0.25 V for 1 nm of its oxide (Maeng et al., Applied Physics Letters 96, 082905, 2010).", "limits": "There is no silicon channel, gate metal or fixed charge, and the layer was put at the interface by hand. The potentials have no explicit long-range electrostatics. PET-MAD's energies favour large dipoles more than r²SCAN's do, so it probably exaggerates differences between layers. The slab's free faces can set its gap. The melt's height is fixed by an assumed volume for each oxide, which the added thickness mostly repeats.", "note": "This is one small glass. Its step scatters from glass to glass by 0.6 to 1.2 V, depending on the layer, so only the mean of many is a prediction. A state's shares are as the DFT code divides it among the atoms, and another division would give other shares.", "zero_of_the_shifts": "The blank only adds HfO₂ to HfO₂, which should shift nothing, yet its vacuum step lies 0.26 ± 0.05 V from that of the stack with no layer, for an unknown cause. So the zero of these shifts is unsure by about that much, and those from the blank were mostly more negative than the measured ones. This layer's mean shift is negative from the blank and positive from the stack with no layer, so the calculation doesn't show which way it moves a threshold.", "threshold_shift_of_all_cells_V": {"mean": -0.099, "standard_error": 0.064, "cells": 126, "mean_from_the_stack_with_no_layer": 0.167}, "r2SCAN": {"vacuum_step_hafnia_less_silica_eV": -2.176, "slab_gap_eV": 3.313, "highest_filled_state_shares": {"Si": 0.02, "O": 0.94, "Hf": 0.01, "Lu": 0.02, "Ti": 0.01}, "lowest_empty_state_shares": {"Si": 0.0, "O": 0.2, "Hf": 0.04, "Lu": 0.0, "Ti": 0.76}, "threshold_shift_V": 0.78, "largest_force_left_eV_per_angstrom": 0.089, "dopants": {"Lu": {"effective_coordination_number": 5.11, "oxygen_bond_angstrom": 2.181, "share_of_its_oxygens_on_Si": 0.2, "share_of_its_oxygens_on_Hf": 0.8}, "Ti": {"effective_coordination_number": 4.42, "oxygen_bond_angstrom": 1.875, "share_of_its_oxygens_on_Si": 0.4, "share_of_its_oxygens_on_Hf": 0.6}}, "Si_O_Si_bridges": 41, "oxygens_on_one_Si": 14, "O_O_bonds": 0}, "structure_from_the_learned_potentials": {"cell_angstrom": [10.5, 10.5, 29.0], "elements": "Si O O Si O O O O O O O O O O Si O O O O Si O Si O Si O O O Si O O Si O Si Si O O O O O Si O O Si Si Si Si Si O O O O O O Si Si O O O Si Si Si Si O O O O O O Si Si O O O O Hf O O Hf Hf O O Hf O O O O O Hf Hf O O Hf Hf O O Hf O O O O O Hf O O O Hf Hf Hf O O Hf O O O Hf O O O O O O O O Hf O Hf Hf Hf Hf O O O O O O O O Hf Hf Hf Hf O O O Lu Ti O O Lu O O Ti O O O O O O Ti Ti Ti O O O O O Ti", "tags": "10011111001101001000000010101101100110010001010000011001001111001111100122122122222111111222112121112121222112121222112211221121211122121222111111111111111111111111111", "positions_angstrom": [[6.083, 5.15, 9.781], [6.033, 1.217, 6.304], [3.886, 8.082, 8.62], [6.333, 2.603, 11.248], [10.36, 2.819, 11.368], [2.309, 6.482, 14.308], [8.999, 3.272, 9.199], [6.266, 3.536, 9.922], [4.447, 2.524, 8.031], [1.002, 2.716, 5.267], [2.498, 3.01, 12.334], [7.806, 1.872, 11.06], [8.086, 0.843, 7.99], [1.372, 7.744, 9.685], [3.244, 1.565, 8.56], [6.092, 9.52, 7.836], [9.412, 2.068, 13.693], [9.304, 9.105, 8.039], [6.905, 5.936, 6.033], [1.547, 9.244, 5.871], [5.449, 5.414, 8.283], [9.769, 4.477, 8.5], [0.288, 3.91, 7.4], [2.596, 6.413, 5.994], [3.683, 8.639, 17.22], [10.462, 9.365, 5.592], [7.89, 9.694, 10.086], [6.982, 0.121, 7.006], [6.288, 3.248, 16.759], [5.438, 5.525, 11.229], [2.14, 1.703, 5.882], [7.983, 5.894, 12.51], [3.864, 6.468, 14.715], [4.805, 9.402, 8.807], [7.857, 9.764, 5.938], [9.526, 7.33, 10.85], [10.356, 7.184, 13.855], [8.753, 5.523, 7.81], [1.642, 5.239, 5.396], [3.273, 1.8, 11.571], [5.622, 3.816, 6.132], [9.032, 7.354, 5.975], [8.516, 5.862, 6.246], [6.713, 9.452, 11.147], [4.952, 2.414, 6.48], [9.264, 2.209, 10.374], [9.152, 8.893, 6.404], [4.192, 6.049, 5.975], [2.104, 0.169, 5.33], [2.278, 7.878, 5.289], [9.487, 4.816, 5.385], [2.733, 1.848, 10.04], [9.876, 0.799, 9.797], [5.515, 5.344, 6.647], [2.284, 7.912, 8.371], [5.301, 9.523, 10.353], [2.138, 6.531, 7.549], [2.01, 1.713, 7.518], [8.862, 10.328, 8.998], [0.998, 6.189, 13.41], [0.46, 6.647, 10.469], [8.033, 6.797, 11.161], [3.814, 0.082, 8.398], [1.738, 9.137, 7.475], [0.144, 5.32, 9.598], [10.405, 10.094, 13.34], [7.472, 6.015, 9.868], [5.318, 10.095, 16.047], [4.013, 9.153, 15.673], [0.465, 4.179, 5.81], [3.65, 2.209, 5.533], [4.657, 5.491, 13.742], [7.253, 10.143, 23.666], [2.005, 3.132, 23.684], [7.466, 8.445, 19.547], [2.005, 10.136, 23.672], [4.448, 6.629, 23.733], [2.007, 8.368, 19.606], [5.877, 3.132, 22.192], [9.692, 3.136, 23.73], [7.252, 3.139, 23.66], [0.632, 10.137, 22.2], [9.694, 6.639, 23.724], [1.098, 1.582, 18.078], [7.162, 5.241, 14.75], [9.039, 4.426, 18.614], [8.01, 1.024, 15.417], [5.102, 2.991, 18.259], [7.498, 5.206, 19.64], [2.005, 6.639, 23.682], [4.448, 3.127, 23.728], [0.634, 3.138, 22.209], [2.476, 4.881, 19.613], [8.692, 6.868, 19.51], [10.017, 4.887, 21.914], [4.876, 10.087, 18.28], [2.041, 8.384, 21.72], [3.369, 9.962, 19.639], [6.083, 10.106, 20.079], [0.896, 10.236, 20.035], [7.289, 8.386, 21.715], [7.826, 4.491, 16.441], [10.016, 8.388, 21.908], [0.973, 6.57, 20.086], [2.044, 4.889, 21.727], [8.547, 8.387, 23.297], [3.297, 1.379, 23.305], [7.557, 1.176, 19.64], [4.216, 4.749, 18.452], [7.291, 4.894, 21.711], [2.401, 1.352, 19.597], [4.448, 10.129, 23.73], [8.403, 9.357, 17.548], [9.694, 10.137, 23.723], [8.544, 1.387, 23.294], [7.288, 1.388, 21.708], [7.825, 9.089, 14.794], [6.123, 6.696, 20.095], [10.016, 1.39, 21.91], [4.761, 1.38, 21.908], [6.529, 0.845, 17.949], [0.625, 8.457, 18.14], [4.766, 4.883, 21.917], [3.296, 8.379, 23.306], [9.629, 3.276, 16.44], [4.854, 6.656, 17.944], [8.544, 4.887, 23.297], [10.176, 10.333, 18.267], [5.878, 10.133, 22.198], [3.408, 3.048, 19.947], [6.472, 3.126, 19.832], [9.026, 6.215, 16.388], [2.041, 1.392, 21.72], [4.764, 8.381, 21.915], [8.722, 10.022, 19.891], [7.254, 6.638, 23.676], [4.101, 6.066, 16.246], [0.635, 6.638, 22.205], [5.883, 6.633, 22.202], [3.3, 4.88, 23.31], [8.487, 0.2, 13.571], [6.078, 8.369, 18.063], [3.351, 6.87, 19.31], [1.182, 4.693, 18.063], [10.258, 6.415, 18.083], [10.005, 1.811, 15.458], [2.69, 0.476, 12.366], [7.022, 7.962, 11.674], [8.467, 7.005, 14.506], [6.463, 3.366, 12.671], [9.185, 1.737, 18.691], [1.61, 0.097, 13.799], [4.469, 7.998, 14.636], [1.239, 1.806, 14.441], [1.288, 6.293, 11.81], [0.534, 4.623, 13.658], [0.811, 3.166, 20.094], [3.9, 1.386, 18.045], [0.014, 3.156, 18.415], [7.288, 10.096, 16.287], [0.738, 3.017, 12.941], [6.681, 5.567, 17.841], [4.912, 1.798, 11.413], [6.893, 10.396, 12.432], [10.34, 0.271, 16.276], [2.705, 9.865, 15.06], [6.22, 5.11, 12.946]]}, "structure_after_r2SCAN": {"cell_angstrom": [10.5, 10.5, 29.0], "elements": "Si O O Si O O O O O O O O O O Si O O O O Si O Si O Si O O O Si O O Si O Si Si O O O O O Si O O Si Si Si Si Si O O O O O O Si Si O O O Si Si Si Si O O O O O O Si Si O O O O Hf O O Hf Hf O O Hf O O O O O Hf Hf O O Hf Hf O O Hf O O O O O Hf O O O Hf Hf Hf O O Hf O O O Hf O O O O O O O O Hf O Hf Hf Hf Hf O O O O O O O O Hf Hf Hf Hf O O O Lu Ti O O Lu O O Ti O O O O O O Ti Ti Ti O O O O O Ti", "tags": "10011111001101001000000010101101100110010001010000011001001111001111100122122122222111111222112121112121222112121222112211221121211122121222111111111111111111111111111", "positions_angstrom": [[6.057, 5.128, 9.785], [6.033, 1.217, 6.304], [3.886, 8.082, 8.62], [6.282, 2.578, 11.245], [10.282, 2.801, 11.413], [2.252, 6.446, 14.308], [8.983, 3.279, 9.204], [6.196, 3.514, 9.924], [4.447, 2.524, 8.031], [1.002, 2.716, 5.267], [2.443, 2.974, 12.364], [7.749, 1.857, 11.022], [8.086, 0.843, 7.99], [1.376, 7.721, 9.698], [3.244, 1.565, 8.56], [6.092, 9.52, 7.836], [9.345, 2.011, 13.744], [9.304, 9.105, 8.039], [6.905, 5.936, 6.033], [1.547, 9.244, 5.871], [5.449, 5.414, 8.283], [9.769, 4.477, 8.5], [0.288, 3.91, 7.4], [2.596, 6.413, 5.994], [3.558, 8.612, 17.231], [10.462, 9.365, 5.592], [7.9, 9.682, 10.086], [6.982, 0.121, 7.006], [6.132, 3.236, 16.832], [5.412, 5.51, 11.238], [2.14, 1.703, 5.882], [7.928, 5.877, 12.55], [3.795, 6.427, 14.741], [4.805, 9.402, 8.807], [7.857, 9.764, 5.938], [9.508, 7.293, 10.872], [10.287, 7.125, 13.91], [8.753, 5.523, 7.81], [1.642, 5.239, 5.396], [3.222, 1.78, 11.574], [5.622, 3.816, 6.132], [9.032, 7.354, 5.975], [8.516, 5.862, 6.246], [6.722, 9.439, 11.138], [4.952, 2.414, 6.48], [9.219, 2.201, 10.371], [9.152, 8.893, 6.404], [4.192, 6.049, 5.975], [2.104, 0.169, 5.33], [2.278, 7.878, 5.289], [9.487, 4.816, 5.385], [2.712, 1.848, 10.038], [9.866, 0.804, 9.803], [5.515, 5.344, 6.647], [2.284, 7.912, 8.371], [5.308, 9.524, 10.351], [2.138, 6.531, 7.549], [2.01, 1.713, 7.518], [8.861, 10.326, 8.996], [0.932, 6.143, 13.432], [0.448, 6.628, 10.476], [8.016, 6.758, 11.182], [3.814, 0.082, 8.398], [1.738, 9.137, 7.475], [0.145, 5.305, 9.603], [10.36, 10.051, 13.358], [7.468, 5.95, 9.899], [5.204, 10.072, 16.082], [3.917, 9.116, 15.691], [0.465, 4.179, 5.81], [3.65, 2.209, 5.533], [4.607, 5.456, 13.777], [7.062, 10.164, 23.74], [1.814, 3.153, 23.758], [7.284, 8.46, 19.631], [1.815, 10.158, 23.746], [4.258, 6.65, 23.807], [1.824, 8.38, 19.689], [5.687, 3.153, 22.266], [9.502, 3.157, 23.804], [7.062, 3.16, 23.734], [0.442, 10.158, 22.274], [9.504, 6.66, 23.798], [0.93, 1.602, 18.146], [7.085, 5.182, 14.784], [8.85, 4.424, 18.692], [7.904, 1.0, 15.453], [4.929, 3.02, 18.315], [7.3, 5.216, 19.699], [1.814, 6.66, 23.756], [4.258, 3.148, 23.802], [0.444, 3.159, 22.283], [2.283, 4.896, 19.685], [8.495, 6.877, 19.584], [9.827, 4.908, 21.988], [4.714, 10.086, 18.319], [1.851, 8.406, 21.794], [3.184, 9.951, 19.66], [5.889, 10.129, 20.146], [0.718, 10.261, 20.111], [7.099, 8.407, 21.789], [7.675, 4.468, 16.501], [9.825, 8.409, 21.982], [0.783, 6.581, 20.165], [1.854, 4.91, 21.801], [8.357, 8.408, 23.371], [3.106, 1.4, 23.379], [7.371, 1.195, 19.708], [4.018, 4.763, 18.526], [7.1, 4.916, 21.785], [2.231, 1.363, 19.663], [4.257, 10.15, 23.804], [8.245, 9.351, 17.627], [9.504, 10.158, 23.797], [8.354, 1.408, 23.368], [7.097, 1.409, 21.782], [7.762, 9.059, 14.86], [5.931, 6.698, 20.169], [9.826, 1.411, 21.984], [4.571, 1.401, 21.983], [6.384, 0.822, 18.008], [0.444, 8.475, 18.226], [4.576, 4.904, 21.991], [3.106, 8.4, 23.38], [9.491, 3.25, 16.505], [4.672, 6.659, 17.999], [8.354, 4.908, 23.371], [9.996, 10.34, 18.348], [5.688, 10.154, 22.272], [3.211, 3.064, 20.023], [6.287, 3.137, 19.897], [8.86, 6.194, 16.476], [1.85, 1.413, 21.794], [4.574, 8.402, 21.989], [8.537, 10.04, 19.962], [7.064, 6.659, 23.75], [3.996, 6.032, 16.281], [0.445, 6.659, 22.279], [5.693, 6.654, 22.277], [3.109, 4.901, 23.384], [8.448, 0.128, 13.638], [5.905, 8.355, 18.153], [3.153, 6.886, 19.358], [0.999, 4.707, 18.131], [10.074, 6.427, 18.179], [9.93, 1.797, 15.506], [2.629, 0.448, 12.349], [7.012, 7.944, 11.657], [8.383, 6.96, 14.56], [6.429, 3.34, 12.667], [9.009, 1.748, 18.777], [1.56, 0.066, 13.782], [4.393, 7.96, 14.668], [1.172, 1.75, 14.459], [1.235, 6.253, 11.839], [0.48, 4.578, 13.711], [0.616, 3.193, 20.168], [3.749, 1.399, 18.134], [-0.167, 3.166, 18.479], [7.173, 10.093, 16.336], [0.683, 2.978, 12.967], [6.498, 5.555, 17.9], [4.863, 1.773, 11.441], [6.901, 10.367, 12.441], [10.198, 0.251, 16.342], [2.626, 9.844, 15.067], [6.16, 5.079, 12.95]]}, "run_times": ["melt and quench of 2 cells with the learned potential PET-MAD, 64 runs (167 atoms): 2,076 to 5,847 s each on 4 vCPUs (AMD EPYC, Intel Xeon).", "r²SCAN relaxation, 128 runs (167 atoms): 122 to 1,165 s each on 16 vCPUs (AMD EPYC, Intel Xeon).", "HSE06 single point, 4 runs (167 atoms): 754 to 1,381 s each on 16 vCPUs (Intel Xeon)."]}